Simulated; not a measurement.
{"formula": "SrZnAsF", "space_group": "P4/nmm", "property": "quasiparticle band gap", "method": {"name": "G₀W₀ from r²SCAN with the DFT code's correction for the incomplete basis and the self-energy's off-diagonal terms, without phonons or spin–orbit coupling, but for the values that name the coupling", "program": "The DFT code, with the basis correction and the off-diagonal terms from", "known_error": "In our tests on 8 compounds of Zn, G₀W₀ from r²SCAN with the basis correction and the self-energy's diagonal alone missed 4 measured band gaps by 0.3 eV on average (by 11% in the median) and by 0.6 at worst, and was too wide in 3 and too narrow in 1. It lay from 0.13 eV below to 1.20 eV above the 4 measured optical gaps, which excitons can lower, and differed from them by 18% in the median. Spin–orbit coupling was included in those tests. This record also has the off-diagonal terms, which usually narrow the gaps of Zn's oxides. With them and with spin–orbit coupling, in 3 compounds of Zn, G₀W₀ from r²SCAN missed 3 measured band gaps by 0.2 eV on average (by 9% in the median) and by 0.3 at worst, and was too wide in 2 and too narrow in 1."}, "notes": ["For the gap with spin–orbit coupling, each band edge is moved as the coupling moves it in r²SCAN.", "Excitons absorb light below this gap: in our calculations on halides by 0.1 eV in a network with a narrow gap, as in PbI₂, and by 0.5 to 2.3 eV where the gap is wide or the complexes are separate, as in NaCl, LiF and Cs₂TiBr₆."], "caution": "Some of these results are doubtful; see the notes after them.", "structure": {"origin_choice": 2, "cell": {"a": 4.099, "c": 9.124}, "sites": [["Sr", "2c", 0.25, 0.25, 0.3468], ["Zn", "2a", 0.75, 0.25, 0], ["As", "2c", 0.25, 0.25, 0.8318], ["F", "2b", 0.75, 0.25, 0.5]], "relaxed_in": "r²SCAN", "starting_structure": "a calculated one from the Materials Project"}, "values": {"band_gap_eV": 1.86, "gap_type": "direct, or nearly so", "valence_top_at": "Γ", "conduction_bottom_at": "Γ", "least_direct_gap_eV": 1.86, "numerical_error_eV": 0.25, "quasiparticle_weight_at_valence_top": 0.78, "quasiparticle_weight_at_conduction_bottom": 0.8, "gap_between_the_same_states_in_r²SCAN_eV": 1.07, "gap_between_the_same_states_with_bare_exchange_eV": 6.6, "band_gap_with_spin_orbit_eV": 1.77, "least_direct_gap_with_spin_orbit_eV": 1.77}, "ground_state": {"method": "r²SCAN", "program": "dft", "energy_above_hull_meV_per_atom": 0, "band_gap_eV": 1.07, "magnetic_order": "none"}, "notes_on_the_results": {"notes": ["Other k-points, in another valley or along a flat band, lie so near an edge in energy that whether the gap is direct is too close to tell. Taken at face value, the valence band is 0.02 eV lower at Z than at Γ.", "On 75 k-points, with the screening and the empty bands cut off at 100 eV, G₀W₀'s gap is an unconverged 1.76 eV between the two states that form the edges with the basis correction, but before the bands mix. Extrapolating the mesh, from 50 and 75 points, changes that by +0.02 eV. The DFT code's own correction for the incomplete basis, taken from two further runs on that finer mesh, one without it and one with it and with the program's own choice of bands and screening cutoff, changes it by +0.09 eV. The self-energy's off-diagonal terms, which let the bands mix, are from one more run on that mesh, and change the gap by −0.02 eV. The numerical error is about ±0.25 eV, mostly from the basis. The basis's share of that error isn't measured for this crystal, but is taken as 40% of the correction, and at least 0.25 eV. That of the mixing isn't estimated, and is left out.", "Where r²SCAN mixes Zn's filled 3d levels into the valence top, the off-diagonal terms can undo part of that and raise the top, though no second code has checked by how much.", "The weights Z, the gaps between the same states and any remark on the bands' order are for the states before they mix.", "The compact d levels of Zn converge very slowly with the basis in GW, so where they form a band edge, the gap rests on the DFT code's correction for that basis, and may be off by a few tenths of an eV. Its accuracy isn't established for Zn, where the error may be larger.", "The quasiparticle equation is linearised, but for the off-diagonal terms' effect, which is the difference between its roots with and without them. The weights Z are from the runs without the basis correction.", "The DFT code gives the quasiparticle levels and their correction for the basis, and our own scripts extrapolate them in k-points and interpolate them onto a denser mesh of k-points."]}, "run_times": {"this_property": ["G₀W₀@r²SCAN quasiparticle energies with their ground state, 2 runs (8 atoms, 392 bands, 100 eV screening cutoff): 25 s (50 k-points) and 30 s (75 k-points) on 4 vCPUs (AMD EPYC).", "r²SCAN single point with band energies (8 atoms, 64 k-points, bands at 16 k-points): 9 s on 4 vCPUs (AMD EPYC).", "G₀W₀@r²SCAN quasiparticle energies without the basis correction, with their ground state (8 atoms, 75 k-points, 392 bands, 100 eV screening cutoff): 44 s on 4 vCPUs (Intel Xeon).", "G₀W₀@r²SCAN quasiparticle energies with the basis correction, with their ground state (8 atoms, 75 k-points, 253 bands, 100 eV screening cutoff): 49 s on 4 vCPUs (Intel Xeon).", "G₀W₀@r²SCAN quasiparticle energies with the basis correction and off-diagonal terms, with their ground state (8 atoms, 75 k-points, 253 bands, 100 eV screening cutoff): 83 s on 4 vCPUs (Intel Xeon).", "r²SCAN+SOC single point with band energies (8 atoms, 64 k-points, with a search for the band edges over many further k-points): 8 s on 16 vCPUs (AMD EPYC).", "Together these used 18 vCPU-minutes."]}}